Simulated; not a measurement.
{"formula": "LaAlO3", "space_group": "R-3c", "property": "a dopant's or impurity's charge states, levels and formation energy", "of": {"defect": "Y on Al's site"}, "series": ["Guests on Al's site in LaAlO3 (R-3c)", "Y on Al's site in different crystals"], "results": {"r²SCAN": {"method": {"name": "r²SCAN supercell at one k-point, searched from several starting structures in PBEsol, corrected for its size, and set against HSE06's band edges", "program": "VASP 6.6.1 for the supercells and the alignment of the band edges, and our DFT code for the host's permittivities, gap in HSE06 and competing phases, with our own scripts for the search, the relaxations and the size correction", "known_error": "As it's run here, against 16 measured levels of s and p elements on a site (12 in Si or Ge), this method was 0.09 eV off on average, or 7% of the gap (34% at worst), where guessing mid-gap is 31% off. That passed our mark. It gave no value for 2 more. The tests of the method as it's run here weren't blind: the calculation, and our rules for which values count, were refined after results on those cases had been seen, though nothing was fitted to them. Localised holes have come out as much as 0.8 eV too deep, which for Zn in Ga₂O₃ was 108% of the measured depth. Formation energies were checked only for 8 interstitial 3d metals in Si, and were 0.43 eV (16%) from measured ones on average, and mostly too low.", "formation_energies": "They are VASP's, all lowered by 0.05 eV, which is our DFT code's difference from it on single points at a charge of 0, each with its own elements. That is because VASP's PAW files here are lighter."}, "values": {"host_band_gap_in_HSE06_eV": 5.32, "stable_charges": [1, 0], "transition_levels": [{"charges": "+1/0", "rests_on": "the carrier's orbital in the distorted cell without it, which avoids self-interaction", "above_valence_band_eV": 0.68, "below_conduction_band_eV": 4.64, "kind": "hole localised at the defect"}], "formation_energy_with_fermi_level_at_valence_band_top_eV": {"+1": 1.99, "0": 2.67}, "formation_energy_with_fermi_level_in_mid_gap_eV": 2.67, "growth_for_these_energies": {"favours_the_defect": "most", "chemical_potentials_from_elements_at_0_K_eV": {"Y": -1.25, "Al": -0.43}, "in_equilibrium_with": ["solid La₂O₃ from the Materials Project", "solid Y₂O₃ from the Materials Project"]}, "unpaired_electrons": {"+1": 1, "0": 0}, "capture_of_a_carrier": {"charge_before": 1, "captures": "electron", "zero_phonon_line_eV": 4.64, "relaxation_energy_eV": 1.2, "mean_phonon_energy_meV": 60, "huang_rhys_factor": 20.0, "classical_barrier_to_nonradiative_capture_eV": 2.46, "emission_peak_if_radiative_eV": 3.44, "emission_width_at_300_K_eV": 0.7}}, "bader_charges": {"method": "Bader's partition of r²SCAN's density in our DFT code, on VASP's structures and spins, in units of e. They are usually much smaller than formal charges.", "by_the_cell's_charge": {"0": {"guest": 2.12, "atom_that_it_replaces": 2.6, "nearest_neighbours": [{"element": "O", "count": 6, "mean_charge": -1.5, "in_the_perfect_crystal": -1.58}]}}}, "second_code": {"method": "Our DFT code repeated the stable states in r²SCAN as single points on VASP's structures and spins, with its own PAW files and its own energies of the elements. It then searched each for a lower electronic state, with the spin free and the atoms held. The structures, the band edges, any change in a larger supercell and any hydrogen-like estimate are taken from the first calculation, so those aren't checked. For a localised carrier only the closed shell at its structure was repeated, since its energy is taken from that.", "levels_above_valence_band": {"(+1/0)": {"VASP_eV": 0.68, "dft_eV": 0.66, "difference_as_percent_of_the_gap": -0.3}}, "formation_energy_from_the_elements_in_mid_gap": {"VASP_eV": 1.9, "dft_eV": 1.85, "difference_as_percent": -2.5}, "search_by_charge": {"0": "It found no state more than 0.05 eV lower."}}}, "HSE06": {"method": {"name": "HSE06 supercell at one k-point, with the atoms relaxed from where r²SCAN left them after a search in PBEsol, and corrected for its size", "program": "Our DFT code, after the semilocal runs in VASP 6.6.1, with our own scripts for the search, the relaxations and the size correction", "known_error": "As it's run here, against 18 measured levels of s and p elements on a site (13 in Si or Ge), this method was 0.08 eV off on average, or 9% of the gap (36% at worst), and mostly too high, where guessing mid-gap is 32% off. That passed our mark. The tests of the method as it's run here weren't blind: the calculation, and our rules for which values count, were refined after results on those cases had been seen, though nothing was fitted to them. It usually binds a localised hole less deeply than the study in r²SCAN does."}, "values": {"host_band_gap_eV": 5.48, "stable_charges": [1, 0], "transition_levels": [{"charges": "+1/0", "above_valence_band_eV": 0.32, "below_conduction_band_eV": 5.16}], "capture_of_a_carrier": {"charge_before": 1, "captures": "electron", "zero_phonon_line_eV": 5.16, "relaxation_energy_eV": 1.32, "mean_phonon_energy_meV": 63, "huang_rhys_factor": 21.0, "classical_barrier_to_nonradiative_capture_eV": 2.8, "emission_peak_if_radiative_eV": 3.84, "emission_width_at_300_K_eV": 0.74}}}, "DD-RSH-CAM": {"method": {"name": "DD-RSH-CAM supercell at one k-point, with the atoms relaxed from where r²SCAN left them after a search in PBEsol, and corrected for its size", "program": "Our DFT code, after the semilocal runs in VASP 6.6.1, with our own scripts for the search, the relaxations and the size correction", "known_error": "As it's run here, against 16 measured levels of s and p elements on a site (13 in Si or Ge), this method was 0.10 eV off on average, or 10% of the gap (42% at worst), and mostly too high, where guessing mid-gap is 31% off. That passed our mark. It gave no value for 2 more. The tests of the method as it's run here weren't blind: the calculation, and our rules for which values count, were refined after results on those cases had been seen, though nothing was fitted to them. Localised holes have come out over 1 eV too deep, which for Li in MgO is over 150% of the measured depth."}, "values": {"host_band_gap_eV": 6.42, "stable_charges": [1, 0], "further_charges_may_be_stable": true, "transition_levels": [{"charges": "+1/0", "above_valence_band_eV": 1.1, "below_conduction_band_eV": 5.32}], "capture_of_a_carrier": {"charge_before": 1, "captures": "electron", "zero_phonon_line_eV": 5.32, "relaxation_energy_eV": 1.47, "mean_phonon_energy_meV": 64, "huang_rhys_factor": 23.1, "classical_barrier_to_nonradiative_capture_eV": 2.51, "emission_peak_if_radiative_eV": 3.85, "emission_width_at_300_K_eV": 0.79}}}}, "agreement": "The functionals r²SCAN, HSE06 and DD-RSH-CAM agree that this defect can turn positive (a donor level), and that it is stable at a charge of +1 and 0. A level counts here however deep it is, and needn't dope the crystal. Further charges may be stable in DD-RSH-CAM. The one level that can be compared is (+1/0): r²SCAN, HSE06 and DD-RSH-CAM put it 13%, 6% and 17% of the way up their gaps, and differ by 11% of the gap. These results aren't independent: the hybrids start from r²SCAN's structures and spins, or from each other's, and try no other charge, and r²SCAN takes HSE06's band edges.", "formation_energy_from_the_elements_in_mid_gap": {"about": "The guest comes from its element at 0 K, and any atom that it replaces returns to its own, so no compound limits their chemical potentials. The Fermi level is in the middle of HSE06's gap, and each method has its own lowest charge there. The elements have r²SCAN's structures and magnetic orders in each method, but for weak moments and moves worth under 0.05 eV, and any change that r²SCAN found in a larger supercell is added in each. Unless it's noted otherwise, the r²SCAN and rev-vdW-DF2 values are VASP's, shifted by our DFT code's difference from it on single points in r²SCAN. The HSE06 value comes from the same code and supercells as its levels, with no dispersion forces. The rev-vdW-DF2 value comes from single points in VASP on r²SCAN's structures and spins, at each charge within 0.5 eV of the lowest in r²SCAN. HSE06's and rev-vdW-DF2's formation energies haven't been checked against measurements. HSE06's value rests on elemental Y, and a hybrid is poorly suited to a metal with partly filled d bands.", "r²SCAN": {"program": "VASP, shifted towards our DFT code", "charge": 0, "energy_eV": 1.85}, "HSE06": {"program": "our DFT code", "charge": 0, "energy_eV": 1.6, "by_charge_with_fermi_level_at_valence_band_top_eV": {"+1": 1.27, "0": 1.6}}, "rev-vdW-DF2": {"program": "VASP, shifted towards our DFT code", "charge": 0, "energy_eV": 1.84}, "agreement": {"on_the_sign": "they agree", "spread_eV": 0.25, "spread_as_percent_of_the_mean_size": 14}}, "explaining_quantities": {"about": "These are for the first supercell, and the charges that came out stable, except those whose energy is only an estimate. Each functional relaxes from the last one's structure, and stops once it's predicted to gain under 8 meV more (16 in r²SCAN, after its first step), so distances may be a few hundredths of an Å off its own minimum, or still the last one's. One k-point can split bonds that should be equal, by as much as 6% for a soft centre in a narrow gap, and so a splitting of that size doesn't show a real distortion. A guest's move off its site may be false too. Orbitals are Kohn–Sham ones at the supercell's one k-point, which misses the band edges, and count from that functional's own valence-band top with no correction for the cell's charge, so they aren't transition levels. The nearest atoms needn't all be bonded.", "host_band_edges_on_r²SCAN's_structure_with_the_mean_potentials_aligned": {"r²SCAN": {"valence_band_top_eV": 0.0, "conduction_band_bottom_eV": 4.39}, "HSE06": {"valence_band_top_eV": -0.78, "conduction_band_bottom_eV": 4.54}}, "host_static_permittivity_in_r²SCAN_principal_values": [26.1, 26.1, 29.2], "r²SCAN": {"moments_and_shares": "within VASP's atomic spheres", "nearest_atoms_of_the_replaced_atom_Å": {"O": [1.9, 1.9, 1.9, 1.9, 1.9, 1.9]}, "by_charge": {"+1": {"nearest_atoms_Å": {"O": [2.1, 2.1, 2.11, 2.11, 2.11, 2.16]}, "guest_off_its_site_Å": 0.04, "largest_move_of_a_host_atom_Å": 0.45, "percent_of_the_trapped_carrier_on_the_guest": 5}, "0": {"nearest_atoms_Å": {"O": [2.11, 2.11, 2.12, 2.12, 2.12, 2.12]}, "guest_off_its_site_Å": 0.0, "largest_move_of_a_host_atom_Å": 0.27, "the_cell's_moment_μB": 0, "highest_filled_orbital": {"eV": -0.04, "percent_on_the_guest": 2}, "lowest_empty_orbital": {"eV": 4.87, "percent_on_the_guest": 0}}}}, "HSE06": {"moments_and_shares": "Hirshfeld's and Voronoi's, in our DFT code", "nearest_atoms_of_the_replaced_atom_Å": {"O": [1.9, 1.9, 1.91, 1.91, 1.91, 1.91]}, "by_charge": {"+1": {"nearest_atoms_Å": {"O": [2.1, 2.1, 2.11, 2.11, 2.12, 2.18]}, "guest_off_its_site_Å": 0.05, "largest_move_of_a_host_atom_Å": 0.45, "the_cell's_moment_μB": 1, "moment_on_the_guest_μB": 0.01, "highest_filled_orbital": {"eV": -0.08, "percent_on_the_guest": 0}, "lowest_empty_orbital": {"eV": 1.5, "percent_on_the_guest": 2}}, "0": {"nearest_atoms_Å": {"O": [2.11, 2.11, 2.11, 2.11, 2.11, 2.11]}, "guest_off_its_site_Å": 0.0, "largest_move_of_a_host_atom_Å": 0.26, "the_cell's_moment_μB": 0, "highest_filled_orbital": {"eV": -0.06, "percent_on_the_guest": 0}, "lowest_empty_orbital": {"eV": 6.07, "percent_on_the_guest": 0}}}}, "DD-RSH-CAM": {"moments_and_shares": "Hirshfeld's and Voronoi's, in our DFT code", "nearest_atoms_of_the_replaced_atom_Å": {"O": [1.9, 1.9, 1.9, 1.9, 1.91, 1.91]}, "by_charge": {"+2": {"is_settled": false, "nearest_atoms_Å": {"O": [2.02, 2.02, 2.1, 2.11, 2.11, 2.22]}, "guest_off_its_site_Å": 0.13, "largest_move_of_a_host_atom_Å": 1.45, "the_cell's_moment_μB": 0, "highest_filled_orbital": {"eV": -0.05, "percent_on_the_guest": 0}, "lowest_empty_orbital": {"eV": 6.34, "percent_on_the_guest": 10}}, "+1": {"nearest_atoms_Å": {"O": [2.1, 2.1, 2.11, 2.11, 2.12, 2.18]}, "guest_off_its_site_Å": 0.05, "largest_move_of_a_host_atom_Å": 0.47, "the_cell's_moment_μB": 1, "moment_on_the_guest_μB": 0.01, "highest_filled_orbital": {"eV": -0.08, "percent_on_the_guest": 0}, "lowest_empty_orbital": {"eV": 3.15, "percent_on_the_guest": 2}}, "0": {"nearest_atoms_Å": {"O": [2.11, 2.11, 2.11, 2.11, 2.11, 2.11]}, "guest_off_its_site_Å": 0.0, "largest_move_of_a_host_atom_Å": 0.26, "the_cell's_moment_μB": 0, "highest_filled_orbital": {"eV": -0.07, "percent_on_the_guest": 0}, "lowest_empty_orbital": {"eV": 7.1, "percent_on_the_guest": 0}}}}}, "structure": {"host": {"relaxed_in": "r²SCAN", "relaxed_by": "our DFT code", "cell": {"a": 5.369, "c": 13.111}, "sites": [["La", "6a", 0, 0, 0.25], ["Al", "6b", 0, 0, 0], ["O", "18e", 0.47, 0, 0.25]], "starting_structure": "a measured one from the Crystallography Open Database"}, "defect_in_r²SCAN": {"supercell_vectors_Å": [[-5.369, 3.1, 8.74], [-5.369, -3.1, -8.74], [0.0, -6.199, 8.74]], "the_16_nearest_atoms_from_the_guest_by_charge_Å": {"+1": [["O", -1.64, -0.56, 1.18], ["O", 1.63, 0.55, -1.2], ["O", 0.32, 1.72, 1.18], ["O", -1.31, 1.2, -1.14], ["O", 1.3, -1.06, 1.29], ["O", -0.45, -1.6, -1.39], ["La", 0.04, 0.04, -3.33], ["La", 0.0, 0.03, 3.36], ["La", -2.74, 1.64, 1.11], ["La", 0.0, 3.22, -1.06], ["La", -2.84, -1.53, -1.03], ["La", 2.81, -1.56, -1.09], ["La", 2.76, 1.62, 1.13], ["La", -0.01, -3.18, 1.19], ["Al", 0.04, -3.16, -2.18], ["Al", -2.72, -1.54, 2.24]], "0": [["O", 1.3, -1.15, 1.2], ["O", -1.64, -0.53, 1.22], ["O", -1.3, 1.15, -1.2], ["O", -0.36, -1.71, -1.19], ["O", 0.36, 1.71, 1.19], ["O", 1.64, 0.54, -1.22], ["La", 0.0, 0.01, 3.32], ["La", 0.0, 0.0, -3.32], ["La", -2.77, -1.58, -1.1], ["La", -0.01, -3.19, 1.1], ["La", -2.76, 1.61, 1.1], ["La", 2.77, 1.59, 1.1], ["La", 2.76, -1.61, -1.1], ["La", 0.01, 3.2, -1.1], ["Al", -2.73, -1.56, 2.22], ["Al", 0.02, 3.15, 2.22]]}}}, "notes": {"on all the methods": ["Charges from +2 to −2 were calculated, in a supercell of 80 atoms whose images lie 10.7 Å apart. There, at one mean-value k-point, away from Γ, VASP relaxed 22 defect structures with PBEsol, and then, with r²SCAN, the best at each charge that the defect held. A relaxation stops, often at its first step in the second functional, once it is predicted to gain under 4 meV more in the first or 8 meV in the second (16 after its first step), and that gain is counted. One that runs out of steps may have up to 50 meV left. The size correction (after Kumagai and Oba) uses a static permittivity of 26 to 29 by axis. Of the structures in PBEsol, 4 began from random distortions, at a charge of 0. Where PBEsol left other forms near the best there, the lowest few were relaxed in r²SCAN too. That stage found no clearly lower state that is counted.", "With r²SCAN, VASP also ran the states that are stable or nearly so in a larger supercell, of 200 atoms whose images lie 14.2 Å apart, but not every run there finished and came to rest. So they all keep the first cell's energies.", "An electron that might trap itself beside it wasn't sought.", "Only the nearest neighbours are listed, so longer bonds may be left out.", "Every value leaves out spin–orbit coupling, which in r²SCAN hardly changes the host's gap.", "The host was relaxed with its symmetry kept. On a coarser k-mesh that both codes took, VASP's gap with the supercell's PAW files differs from our DFT code's in HSE06 by +0.005 eV (+0.1%), and in DD-RSH-CAM by +0.012 eV (+0.2%).", "DD-RSH-CAM's share of exact exchange comes from the electronic permittivity in r²SCAN, and wasn't made self-consistent. Fitted to the screening in the random-phase approximation on r²SCAN's bands, its inverse range is 1.53 Å⁻¹.", "The search can still miss a lower structure. In 91 settled defects of a random sample, twelve further random starting structures at each charge that they held lowered the least energy at some Fermi level by over 0.1 eV in 11, in r²SCAN's first supercell. The median of those falls was 0.4 eV (17% of the gap), and the largest 1.9 eV. Counting unstable charges too, 27 of 424 states fell by over 0.1 eV. This record's values include no such further random structures.", "To scale any error here, 0.1 eV is 1.9% of this crystal's gap in HSE06. The tests and other runs of ours that the methods' notes cite mostly used earlier builds of the programs."], "on r²SCAN": ["Aligned by the mean electrostatic potential, HSE06's valence-band top lies 0.78 eV below r²SCAN's, and its conduction-band bottom 0.14 eV above r²SCAN's, whose gap is 4.39 eV with the supercell's settings. Unless it is said below, a deep level stays put while those edges move, so its depth changes by that edge's shift.", "At the level (+1/0) the hole is localised on a pair of O that were 2.57 Å apart. Its energy is taken from the orbital that it empties, in the distorted cell with that orbital filled, since r²SCAN would spread it out, and moves with the valence-band top from r²SCAN to HSE06.", "At a charge of 0, it has 6 O at 2.12 Å, where Al had 6 O at 1.90 Å. At a charge of +1 the defect has the localised hole. It is shared by two O, which close from 2.57 to 2.31 Å and hold 48% and 22% of its orbital.", "At a charge of +1 the defect can capture an electron from the conduction-band bottom, which frees 4.64 eV. The atoms then move, by 2.7 amu^½ Å in mass-weighted distance, and give 1.20 eV to phonons, so the emission peaks at 3.44 eV. Of that relaxation, 0.37 eV is the correction for the cell's size, mostly for the ions' polarisation beyond it. The motion and its forces are only those within the cell. By the forces that set off that motion, the phonons' mean energy is 60 meV, and so the Huang–Rhys factor is 20. That makes the band 0.63 eV wide at half its height in the cold, and 0.70 eV at 300 K. The two states' parabolas cross 2.5 eV up, which is the classical barrier to capture without light. Any error in HSE06's gap passes into these energies. Stiff modes rule the phonons' mean energy, so the Huang–Rhys factor is a lower bound. In our tests of an earlier version of this method in GaN, emission peaks were 0.15 to 0.9 eV too low, or 4 to 26% of its gap.", "Much of the conduction-band bottom lies on La, whose 4f levels r²SCAN misplaces, so the defect's levels are less sure than usual.", "By this method a hole also traps itself in the perfect crystal, by 0.36 eV, so no more than the rest of its depth binds it to the defect.", "With the Fermi level at the valence-band top, the formation energy is 3.18 eV at a charge of +2. By these runs that charge is never stable, and in a larger cell the defect may not keep it.", "O₂ is taken as no richer than at 1000 K and 1 bar, and all else is at 0 K.", "Where Y has a partly filled d shell, its levels are less sure, since r²SCAN misplaces such a shell. HSE06 often makes so wide a gap too narrow, by a few tenths of an eV or, in the widest, by over 2 eV, so levels may lie further from one edge or both than is given, and one just inside the true gap may be missed. The edges' error also passes into the formation energies of charged states, and of those with a shallow or localised carrier.", "The chemical potentials rest on energies at 0 K in r²SCAN, by our DFT code, of the elements, the host and any competing phases, each relaxed within its symmetry and searched for lower magnetic states in small cells. Those phases were picked from lists of known and predicted crystals by earlier calculations and learned potentials' estimates, so one may have been missed. Unmeasured cells that seem to be only the host with a little of the guest weren't counted.", "The formation energy depends only on the difference between the two chemical potentials, and other pairs may give the same."], "on HSE06": ["Our DFT code then relaxed the perfect cell and three of the defect's structures in HSE06, on the same lattice. The perfect cell's atoms moved by up to 0.03 Å, which gained 0.03 eV, and the defect's structures were given the same moves beforehand. The valence-band top and the gap of 5.48 eV are HSE06's by our DFT code for the crystal's own cell, whose atoms were relaxed likewise, but on a k-mesh and with its symmetry kept. That widened the gap by 0.16 eV.", "At each structure's end our DFT code searched for a lower electronic state, with the net spin free. The atoms were held in that search, so it can miss a state that is lower only once they have moved. For the states that count it found none more than 0.03 eV lower.", "As the Fermi level rises through the gap, the defect's charge goes from +1 to 0. (+1/0) lies 0.32 eV above the valence-band top and 5.16 eV below the conduction-band bottom. No negative state was found to be stable in the gap.", "Counting from the valence-band top, the study from r²SCAN's energies, in HSE06's gap of 5.32 eV on r²SCAN's structure, has (+1/0) at 0.67 eV. That study's energy at a charge of +1 isn't plain r²SCAN's, whose self-interaction tends to spread a carrier. The trapped hole's energy is taken from its orbital, as calculated in the same structure without that carrier.", "At a charge of 0, it has 6 O at 2.11 Å, where Al had 6 O at 1.91 Å. At a charge of +1, with one unpaired electron and 79% of the atoms' spin on two O, it has 6 O at 2.10 to 2.18 Å, where Al had 6 O at 1.91 Å.", "At a charge of +2 it can rearrange, but the best such structure that was found misses being stable by 0.64 eV where it comes nearest: it has 6 O at 2.02 to 2.22 Å, where Al had 6 O at 1.91 Å, and one O atom has moved 1.4 Å off its site, and two O have formed a bond of 1.46 Å.", "The defect's own relaxation in HSE06 gained 0.09 eV at +2, 0.02 eV at +1 and 0.02 eV at 0. With self-interaction taken out, the study in r²SCAN traps a hole 0.67 eV from the valence-band top, at a charge of +1. Methods can differ by half an eV or more on such a carrier, even on one structure.", "At a charge of +1 the defect can capture an electron from the conduction-band bottom, which frees 5.16 eV. The atoms then move, by 2.8 amu^½ Å in mass-weighted distance, and give 1.32 eV to phonons, so the emission peaks at 3.84 eV. Of that relaxation, 0.33 eV is the correction for the cell's size, mostly for the ions' polarisation beyond it. The motion and its forces are only those within the cell. By the forces that set off that motion, the phonons' mean energy is 63 meV, and so the Huang–Rhys factor is 21. That makes the band 0.68 eV wide at half its height in the cold, and 0.74 eV at 300 K. The two states' parabolas cross 2.8 eV up, which is the classical barrier to capture without light. Any error in HSE06's gap passes into these energies. Stiff modes rule the phonons' mean energy, so the Huang–Rhys factor is a lower bound. This hybrid's light, as it's calculated here, wasn't checked against measurement.", "Much of the conduction-band bottom lies on La, whose 4f levels r²SCAN misplaces, so the defect's levels are less sure than usual.", "HSE06 often makes so wide a gap too narrow, by a few tenths of an eV or, in the widest, by over 2 eV, so levels may lie further from one edge or both than is given, and one just inside the true gap may be missed.", "The search can miss holes that are trapped on separate anions, and the hybrid was given a further start for them only where its notes say so, on one choice of atoms. So a state with several holes may lie lower than any here, by some tenths of an eV or more, which would move or add levels on the valence band's side."], "on DD-RSH-CAM": ["Our DFT code then relaxed the perfect cell and three of the defect's structures in DD-RSH-CAM, on the same lattice. The perfect cell's atoms moved by up to 0.02 Å, which gained 0.02 eV, and the defect's structures were given the same moves beforehand. The valence-band top and the gap of 6.42 eV are DD-RSH-CAM's by our DFT code for the crystal's own cell, whose atoms were relaxed likewise, but on a k-mesh and with its symmetry kept. That widened the gap by 0.10 eV. DD-RSH-CAM's share of exact exchange falls from 100% at short range to 23% at long range, which is the inverse of the crystal's electronic permittivity, and is half way between at 0.3 Å.", "At a charge of +2, some of the holes are in a bond between the host's own O atoms. In DD-RSH-CAM the lowest such bond that we found in the perfect crystal, calculated likewise, has its own level (+2/0) 0.89 eV above the valence-band top. The defect's state in DD-RSH-CAM lies 0.55 eV higher than it would with such holes in such bonds far away (by that bond's energy in the first supercell), so they are taken as the host's, and that method counts no charge from +2 up. Whether a charge more positive than +1 is stable isn't known.", "At each structure's end our DFT code searched for a lower electronic state, with the net spin free. The atoms were held in that search, so it can miss a state that is lower only once they have moved. For the states that count it found none more than 0.03 eV lower.", "As the Fermi level rises through the gap, the defect's charge seems to go from +2 to +1, then 0. (+2/+1) isn't settled, and came out 0.10 eV above the valence-band top and 6.31 eV below the conduction-band bottom. (+1/0) lies 1.10 eV above the valence-band top and 5.32 eV below the conduction-band bottom. No negative state was found to be stable in the gap.", "Counting from the valence-band top, the study from r²SCAN's energies, in HSE06's gap of 5.3 eV, has (+1/0) at 0.67 eV. That puts (+1/0) 4.64 eV below HSE06's conduction-band bottom. That study's energy at a charge of +1 isn't plain r²SCAN's, whose self-interaction tends to spread a carrier. The trapped hole's energy is taken from its orbital, as calculated in the same structure without that carrier.", "At a charge of 0, it has 6 O at 2.11 Å, where Al had 6 O at 1.90 Å. At a charge of +1, with one unpaired electron and 63% of the atoms' spin on one O, it has 6 O at 2.10 to 2.18 Å, where Al had 6 O at 1.90 Å. At a charge of +2, it has 6 O at 2.02 to 2.22 Å, where Al had 6 O at 1.90 Å, and one O atom has moved 1.5 Å off its site, and two O have formed a bond of 1.43 Å.", "The defect's own relaxation in DD-RSH-CAM gained 0.11 eV at +2, 0.05 eV at +1 and 0.03 eV at 0. With self-interaction taken out, the study in r²SCAN traps a hole 0.67 eV from the valence-band top, at a charge of +1. Methods can differ by half an eV or more on such a carrier, even on one structure.", "At a charge of +1 the defect can capture an electron from the conduction-band bottom, which frees 5.32 eV. The atoms then move, by 2.9 amu^½ Å in mass-weighted distance, and give 1.47 eV to phonons, so the emission peaks at 3.85 eV. Of that relaxation, 0.33 eV is the correction for the cell's size, mostly for the ions' polarisation beyond it. The motion and its forces are only those within the cell. By the forces that set off that motion, the phonons' mean energy is 64 meV, and so the Huang–Rhys factor is 23. That makes the band 0.72 eV wide at half its height in the cold, and 0.79 eV at 300 K. The two states' parabolas cross 2.5 eV up, which is the classical barrier to capture without light. Any error in DD-RSH-CAM's gap passes into these energies. Stiff modes rule the phonons' mean energy, so the Huang–Rhys factor is a lower bound. This hybrid's light, as it's calculated here, wasn't checked against measurement.", "Much of the conduction-band bottom lies on La, whose 4f levels r²SCAN misplaces, so the defect's levels are less sure than usual. That near the valence-band top, and at so high a charge, (+2/+1) may not lie in the gap at all, given the error of the correction for the cell's size.", "In our tests on oxides of Zn, Cd or main-group metals, DD-RSH-CAM's gap was usually wider than the measured one, in nine of them by 0.7 eV on average. So this gap may be too wide, and levels may lie nearer one edge or both than is given.", "The search can miss holes that are trapped on separate anions, and the hybrid was given a further start for them only where its notes say so, on one choice of atoms. So a state with several holes may lie lower than any here, by some tenths of an eV or more, which would move or add levels on the valence band's side.", "This Y has no valence electron left to give once the defect's charge is 0, so at +2 the further holes are on the host's atoms."]}, "run_times": ["HSE06 single point, with a search for lower states, in our DFT code, 2 runs (80 atoms): 124 to 240 s each on 8 vCPUs (AMD EPYC).", "HSE06 relaxation, with a search for lower states, in our DFT code, 4 runs (80 atoms): 300 to 1,675 s each on 8 vCPUs (AMD EPYC, Intel Xeon).", "HSE06 band edges of the host in our DFT code (10 atoms): 9 s on 16 vCPUs (AMD EPYC).", "HSE06 relaxation of the host's own cell in our DFT code (10 atoms): 35 s on 8 vCPUs (Intel Xeon).", "HSE06 band edges of the host in our DFT code (10 atoms): 36 s on 8 vCPUs (Intel Xeon).", "DD-RSH-CAM single point, with a search for lower states, in our DFT code, 2 runs (80 atoms): 349 to 513 s each on 8 vCPUs (AMD EPYC, Intel Xeon).", "DD-RSH-CAM relaxation, with a search for lower states, in our DFT code, 4 runs (80 atoms): 354 to 1,839 s each on 8 vCPUs (AMD EPYC, Intel Xeon).", "DD-RSH-CAM band edges of the host in our DFT code (10 atoms): 19 s on 16 vCPUs (AMD EPYC).", "DD-RSH-CAM relaxation of the host's own cell in our DFT code (10 atoms): 54 s on 8 vCPUs (Intel Xeon).", "DD-RSH-CAM band edges of the host in our DFT code (10 atoms): 38 s on 8 vCPUs (AMD EPYC).", "HSE06 single point of a reference in our DFT code, 2 runs (1 to 2 atoms): 11 to 32 s each on 8 vCPUs (AMD EPYC).", "r²SCAN single point, with a search for lower states, in our DFT code, 3 runs (80 atoms): 42 to 181 s each on 8 vCPUs (AMD EPYC, Intel Xeon).", "r²SCAN single point of a reference in our DFT code, 2 runs (1 to 2 atoms): 3 to 11 s each on 8 vCPUs (AMD EPYC, Intel Xeon)."]}